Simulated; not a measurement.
{"formula": "HfTi3O8", "space_group": "P-1", "property": "point defect", "of": {"defect": "O vacancy", "site": ["O", "2i", 0.4231, 0.6312, 0.6524]}, "method": {"name": "HSE06 supercell at one k-point, with the atoms held where r²SCAN left them after a search in PBEsol, and corrected for its size", "program": "VASP 6.6.1, with our DFT code for the band gap and the permittivities, and pydefect 0.10.1 for the correction", "known_error": "Seven anion vacancies' levels were 0.5 eV from measured ones on average."}, "notes": ["Charges from +2 to 0 were calculated, in a supercell of 96 atoms whose images lie 10.3 Å apart. There, at one mean-value k-point, away from Γ, VASP relaxed seven defect structures with PBEsol, and then, with r²SCAN, the best at each charge that the defect held. A relaxation stops, often at its first step in the second functional, once it is predicted to gain under 4 meV more in the first or 8 meV in the second, and that gain is counted. One that runs out of steps may have up to 50 meV left. The size correction (after Kumagai and Oba) uses a static permittivity of 20 to 37 by axis. Of three sites it is on the one that is lowest at a charge of +2, by 0.03 and 0.05 eV in PBEsol. Its other charges were started only there, and on another site its levels may differ. Of the eight sites that O has, only three were calculated.", "VASP then ran HSE06 on three of the defect's structures and on the perfect cell, with the atoms held. Those are the states that were stable in r²SCAN or might become so, and the hybrid hasn't tested any other charge. The valence-band top is the perfect cell's highest level, moved by r²SCAN's step from its k-point to the true top, and the gap of 4.1 eV is HSE06's by our DFT code. These values leave out spin–orbit coupling, which hardly changes the ground state's gap.", "In such a compound of Ti, HSE06's gap may be too wide as well as too narrow, and the levels' depths err with it.", "The remaining notes are on the crystal's structure and ground state.", "The gap in r²SCAN is typically 20 to 30% too narrow, by our tests."], "caution": "Some of these results are doubtful; see the notes after them.", "values": {"host_band_gap_eV": 4.06, "stable_charges": [2, 1, 0], "further_charges_may_be_stable": true, "transition_levels": [{"charges": "+2/+1", "above_valence_band_eV": 3.33, "below_conduction_band_eV": 0.73}, {"charges": "+1/0", "above_valence_band_eV": null, "below_conduction_band_eV": null}]}, "structure": {"cell": {"a": 4.891, "b": 5.16, "c": 9.853, "alpha": 91.16, "beta": 90.99, "gamma": 99.23}, "sites": [["Hf", "2i", 0.2148, 0.2923, 0.228], ["Ti", "2i", 0.2172, 0.2761, 0.7245], ["Ti", "2i", 0.2349, 0.7904, 0.5234], ["Ti", "2i", 0.2372, 0.7901, 0.0265], ["O", "2i", 0.0377, 0.0412, 0.3764], ["O", "2i", 0.0461, 0.0427, 0.8702], ["O", "2i", 0.0598, 0.5562, 0.3781], ["O", "2i", 0.0687, 0.5327, 0.881], ["O", "2i", 0.4231, 0.6312, 0.6524], ["O", "2i", 0.4411, 0.1368, 0.5934], ["O", "2i", 0.4409, 0.6567, 0.1605], ["O", "2i", 0.4441, 0.1448, 0.0863]], "relaxed_in": "r²SCAN", "starting_structure": "an ordered model of a disordered alloy, made by putting other elements into a structure from the Materials Project or the Crystallography Open Database and relaxing it with the learned potential PET-OMat"}, "ground_state": {"method": "r²SCAN", "program": "our DFT code", "energy_above_hull_meV_per_atom": 50, "magnetic_order": "none"}, "notes_on_the_results": {"notes": ["A carrier is widely spread in the hybrid. In so small a cell its exchange with itself and the size correction then make its level too deep, so that isn't settled.", "As the Fermi level rises through the gap, the defect's charge goes from +2 to +1, then 0. (+2/+1) lies 3.33 eV above the valence-band top and 0.73 eV below the conduction-band bottom. (+1/0) isn't settled, and came out 4.02 eV above the valence-band top and 0.04 eV below the conduction-band bottom. No negative state was found to be stable in the gap.", "Counting from the valence-band top, the study from r²SCAN's energies, in the same gap, has (+2/+1) at 3.16 eV; (+1/0) not settled.", "At a charge of +2, its 2 nearest Ti (at first 1.84 to 2.09 Å away) move about 0.25 Å outwards, and its nearest Hf (at first 2.09 Å away) moves about 0.15 Å outwards. At a charge of +1, with one unpaired electron and 68% of the atoms' spin on two Ti, its 2 nearest Ti (at first 1.84 to 2.09 Å away) move about 0.2 Å outwards, and its nearest Hf (at first 2.09 Å away) moves about 0.15 Å outwards. At a charge of 0, its 2 nearest Ti (at first 1.84 to 2.09 Å away) move about 0.2 Å outwards, and its nearest Hf (at first 2.09 Å away) moves about 0.15 Å outwards.", "At a charge of +1, HSE06 leaves a force of 0.8 eV/Å, net of any in the perfect cell, on an atom, so that state might gain up to some tenths of an eV by relaxing. At a charge of 0 a carrier has a wide orbital, which in so small a cell gains up to 0.13 eV too much by exchange with itself, so it may be bound that much less.", "No run was made at a negative charge, since the search stops where PBEsol shows no level of the defect's own for more electrons, so such a state isn't ruled out."]}, "run_times": {"this_property": ["Our DFT code, r²SCAN single point (24 atoms, 40 k-points): 13 s on 4 vCPUs (AMD EPYC).", "Our DFT code, HSE06 single point with band energies (24 atoms, 50 k-points, bands at 5 k-points): 3.5 min on 16 vCPUs (AMD EPYC).", "Our DFT code, r²SCAN single point with band energies (24 atoms, 96 k-points, bands at 4 k-points): 9 s on 16 vCPUs (AMD EPYC).", "Our DFT code, r²SCAN DFPT Γ-point phonons, permittivity and Born charges with their ground state (24 atoms, 64 k-points, 64-point k-mesh for the density and further k-points of its own for the field's response): 1.7 min on 16 vCPUs (AMD EPYC).", "pydefect, finite-size charge corrections, 9 runs: 2 to 4 s each on 4 vCPUs, summing to 22 s.", "Its runs, timed or not, include those on the perfect crystal, and the semilocal search for the defect's structures."]}}